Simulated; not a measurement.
{"formula": "SrRu2O6", "space_group": "P6_3/mcm", "property": "relaxed structure and formation energy", "method": {"name": "r²SCAN", "program": "dft", "known_error": "On oxides and halides in our tests, it missed measured formation enthalpies by 0.07 eV per atom and volumes by 1% on average. Its competing phases and elements may have used any of our builds. Put on one zero, their energies agreed within 0.13 meV per atom in nine of ten, but about one magnetic run in fifty ended in another state."}, "notes": ["A learned potential took the relaxation's first steps, and DFT finished it. No distortion of lower symmetry was looked for, except any that an order of spins or orbitals brings, so the crystal may be unstable against one.", "The hull is built from a list of measured and predicted phases of these elements, in the same method. Most of those were relaxed by a learned potential and then loosely by DFT, which in a few left the potential's cell as it was.", "In our tests the cohesive energies of 22 transition metals missed by 0.4 eV per atom on average, and a compound carries its elements' errors in proportion.", "The formation energy is relative to fcc Sr (ferromagnetic in r²SCAN, unlike the real metal; the moments lower that metal by about 8 meV per Sr atom), hcp Ru and O₂ molecules.", "The calculation leaves out spin–orbit coupling, which is strong on Ru, and can change or remove the moments, and with them the order and any gap.", "r²SCAN can choose the wrong magnetic order, or give one to a crystal that really has none."], "caution": "Some of these results are doubtful; see the notes after them.", "values": {"formation_energy_eV_per_atom": -1.663, "energy_above_hull_meV_per_atom": 0, "cohesive_energy_eV_per_atom": 5.16, "band_gap_eV": 1.06, "gap_is_direct": false, "least_direct_gap_eV": 1.14, "density_g_per_cm3": 5.16, "volume_Å3_per_atom": 13.81, "magnetic_order": "antiferromagnetic", "kind_of_order_is_decided_in_this_method": true, "net_moment_μB_per_formula_unit": 0.0, "dimensions_of_bonding": 3, "is_polar": false, "nearest_neighbours_Å": {"Ru–O": 1.94, "Sr–O": 2.53}, "neighbours": {"Sr": "6 O at 2.53 Å [SrO₆ trigonal prism]", "Ru": "6 O at 1.94 Å [RuO₆ octahedron, angles 79 to 96°]", "O": "2 Ru at 1.94 Å (101° apart) and 1 Sr at 2.53 Å"}, "shortest_distances_of_other_pairs_Å": {"Ru–Ru": 3.0}, "lowest_mixture_of_other_formulas": [{"formula": "Sr2Ru7O18", "space_group": "P-1", "share_of_atoms": 0.6, "formation_energy_eV_per_atom": -1.49, "structure_is_by_analogy": true}, {"formula": "SrRuO4", "space_group": "I4_1/a", "share_of_atoms": 0.4, "formation_energy_eV_per_atom": -1.81, "structure_is_from": "our own calculations"}], "energy_above_that_mixture_meV_per_atom": -46}, "measured": ["Measured on Sr(RuO3)2 (P-31m): band gap 0.4 eV (single crystal, 10 K, Ru L3 RIXS)."], "structure": {"cell": {"a": 5.203, "c": 10.598}, "sites": [["Sr", "2a", 0, 0, 0.25], ["Ru", "4d", "1/3", "2/3", 0], ["O", "12k", 0.3779, 0, 0.0994]], "relaxed_in": "r²SCAN", "before_relaxation": {"source": "a calculated one from the Open Quantum Materials Database", "space_group": "P6_3/mcm", "cell": {"a": 5.286, "c": 10.113}, "sites": [["Sr", "2a", 0, 0, 0.25], ["Ru", "4d", "1/3", "2/3", 0], ["O", "12k", 0.3828, 0, 0.1027]]}}, "notes_on_the_results": {"notes": ["Through its 6 O, Sr shares corners with 12 Ru. Through its 6 O, Ru shares edges with 3 Ru, and corners with 6 Sr.", "Another structure of this formula, one from the Materials Project in space group P-31m, lies 2 meV per atom below the crystal, which counts as a tie, and has nearly the same volume.", "The band gap is indirect, from K to Γ. The least direct gap lies at K.", "Without a U, the gap in r²SCAN of a compound with moments on an open d shell can be several times too narrow."]}, "run_times": {"relaxation_and_ground_state": ["The learned potential PET-MAD, first guess at the structure, which DFT may not use (18 atoms): 14 s on 4 vCPUs (AMD EPYC).", "r²SCAN single point, 9 runs (18 atoms): from 7 s (108 k-points, light settings) to 35 s (196 k-points, spin-polarised) on 4 vCPUs (AMD EPYC), summing to 2.5 min.", "r²SCAN single point, 9 runs (spin-polarised): from 8 s (18 atoms, 256 k-points) to 27 s (36 atoms, 72 k-points, light settings) on 16 vCPUs, summing to 2.2 min.", "r²SCAN relaxation, 4 runs (18 atoms): from 7 s (108 k-points, 7 steps) to 20 s (196 k-points, spin-polarised, 8 steps) on 16 vCPUs (AMD EPYC), summing to 50 s.", "r²SCAN single point with band energies, 3 runs (18 atoms, 196 k-points, spin-polarised): from 16 s (bands at 13 k-points) to 21 s (bands at 37 k-points) on 16 vCPUs (AMD EPYC), summing to 53 s.", "Together these used 74 vCPU-minutes."]}}